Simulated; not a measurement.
{"material": "amorphous SiO₂/largely crystalline HfO₂ with an oxide layer of 75% Lu and 25% W", "family": "dipole layers between amorphous silica and largely crystalline hafnia", "design": {"dopant": "W", "codopant": "Lu", "share": 75}, "added_cations_1e14_per_cm2": {"Lu": 5.44, "W": 1.81}, "method": "Learned potentials made this structure. NEP89 quenched the two films, and PET-MAD relaxed them, and then, with every mass set to 25 u, melted the middle of the stack at 5000 K, held it at 3200 K for 4.5 ps, cooled it to 1400 K in 9 ps and then to 100 K, and relaxed it. r²SCAN at 500 eV (PAW, Γ point, dipole correction) then relaxed it for up to 12 steps, towards 0.12 eV/Å. Atoms tagged 0 stayed where the potentials put them, and those tagged 2 moved as one body. The undoped stacks' and crystalline oxides' values were calculated beforehand in the DFT code, with the same PAW files. A threshold shift is the vacuum step of a blank, which is the same stack with a layer of HfO₂, less this stack's.", "check_against_measurements": "This method missed its check: for six elements, differences between mean shifts were 0.32 V off, where 0.25 was allowed and predicting no change gives 0.44. That supports a large change's direction, and not its size. The other quantities are unchecked. No measured shift was compared for Lu. No measured shift was compared for W.", "limits": "There is no silicon channel, gate metal or fixed charge, and the layer was put at the interface by hand. The potentials have no explicit long-range electrostatics. PET-MAD's energies favour large dipoles more than r²SCAN's do, so it probably exaggerates differences between layers. The slab's free faces can set its gap. The melt's height is fixed by an assumed volume for each oxide, which the added thickness mostly repeats.", "note": "This is one small glass. Its step scatters from glass to glass by 0.6 to 1.2 V, depending on the layer, so only the mean of many is a prediction. A state's shares are as the DFT code divides it among the atoms, and another division would give other shares.", "zero_of_the_shifts": "The blank only adds HfO₂ to HfO₂, which should shift nothing, yet its vacuum step lies 0.26 ± 0.05 V from that of the stack with no layer, for an unknown cause. So the zero of these shifts is unsure by about that much, and those from the blank were mostly more negative than the measured ones. This layer's mean shift is negative from the blank and positive from the stack with no layer, so the calculation doesn't show which way it moves a threshold.", "threshold_shift_of_all_cells_V": {"mean": -0.104, "standard_error": 0.07, "cells": 127, "mean_from_the_stack_with_no_layer": 0.164}, "r2SCAN": {"vacuum_step_hafnia_less_silica_eV": -1.81, "slab_gap_eV": 3.64, "highest_filled_state_shares": {"O": 0.93, "Si": 0.0, "Hf": 0.02, "W": 0.0, "Lu": 0.05}, "lowest_empty_state_shares": {"O": 0.37, "Si": 0.01, "Hf": 0.05, "W": 0.54, "Lu": 0.03}, "threshold_shift_V": 0.471, "largest_force_left_eV_per_angstrom": 0.102, "dopants": {"Lu": {"effective_coordination_number": 5.17, "oxygen_bond_angstrom": 2.21, "share_of_its_oxygens_on_Si": 0.4, "share_of_its_oxygens_on_Hf": 0.52}, "W": {"effective_coordination_number": 4.11, "oxygen_bond_angstrom": 1.812, "share_of_its_oxygens_on_Si": 0.0, "share_of_its_oxygens_on_Hf": 0.44}}, "Si_O_Si_bridges": 44, "oxygens_on_one_Si": 8, "O_O_bonds": 0}, "structure_from_the_learned_potentials": {"cell_angstrom": [10.5, 10.5, 30.0], "elements": "O Si O O O O Si O O O Si O O O Si O O Si O Si O Si O O O Si O Si Si O Si Si O O O O Si O O O O O Si O O O O O Si Si Si Si O O O O O O O O Si O O Si Si Si O O Si O Si O Hf O O O Hf Hf Hf O O O Hf Hf O O O Hf Hf O O Hf O O O O Hf O O Hf Hf Hf O O O O O O Hf O Hf O O O O O Hf O Hf Hf O Hf O Hf O O O O O O Hf O Hf O O O O O Hf Hf O O O O O O O O O O W O O O Lu Lu Lu Lu O O O O O W O Lu Lu", "tags": "10101111011001011011101010001011110111000010000100101010010000010110110022222221112212211212111112211222112221112121212121212121221122121211121111111111111111111111111", "positions_angstrom": [[4.202, 0.722, 13.758], [9.276, 6.598, 9.034], [1.722, 10.21, 10.759], [2.996, 5.014, 5.317], [6.845, 1.943, 11.688], [0.438, 6.935, 12.576], [0.155, 5.282, 12.842], [6.648, 9.994, 16.336], [1.563, 6.036, 7.048], [8.69, 6.256, 10.484], [0.821, 0.454, 11.852], [9.256, 2.443, 7.601], [2.486, 1.594, 9.041], [7.372, 5.039, 18.55], [8.118, 1.306, 7.49], [8.452, 0.351, 11.177], [2.859, 7.431, 14.662], [5.619, 5.34, 8.588], [4.075, 0.762, 11.172], [2.97, 0.408, 10.044], [4.968, 4.131, 12.644], [3.418, 9.474, 7.571], [4.07, 6.507, 12.348], [8.483, 7.932, 8.516], [9.896, 8.367, 14.609], [4.455, 5.193, 6.02], [5.246, 6.572, 5.658], [1.819, 4.564, 6.384], [4.524, 10.357, 12.433], [4.248, 5.209, 7.678], [2.687, 1.089, 14.25], [0.005, 3.22, 10.426], [0.856, 4.742, 14.163], [8.862, 3.029, 10.269], [0.328, 7.123, 8.98], [6.61, 6.161, 12.166], [8.17, 6.344, 12.003], [0.449, 4.389, 11.47], [0.644, 3.569, 8.889], [4.739, 2.2, 7.734], [10.146, 8.079, 6.606], [4.772, 8.794, 6.995], [10.04, 8.242, 13.01], [6.522, 4.073, 8.069], [7.016, 1.912, 6.456], [3.622, 9.763, 9.174], [6.17, 6.789, 8.116], [6.106, 9.969, 12.395], [5.922, 2.996, 6.978], [5.887, 7.631, 6.742], [7.881, 1.723, 10.401], [8.675, 8.676, 7.09], [1.667, 1.198, 13.012], [8.685, 10.321, 7.139], [0.316, 1.753, 11.026], [0.257, 4.085, 6.281], [2.465, 3.141, 6.906], [9.001, 5.305, 12.921], [2.119, 8.528, 7.424], [7.323, 1.287, 8.905], [10.026, 3.853, 7.735], [3.101, 0.407, 6.838], [5.366, 3.873, 5.718], [5.185, 5.449, 11.794], [0.922, 7.451, 7.487], [7.375, 0.537, 12.437], [3.011, 2.5, 15.009], [9.201, 5.213, 8.135], [4.008, 7.64, 13.512], [5.252, 5.28, 10.161], [3.167, 1.871, 7.586], [7.318, 8.254, 6.252], [9.722, 2.431, 23.154], [8.367, 9.435, 24.614], [3.116, 5.93, 24.624], [8.367, 5.93, 24.615], [9.735, 5.93, 23.147], [7.065, 4.178, 24.253], [9.734, 9.432, 23.145], [1.84, 2.636, 20.527], [5.705, 6.412, 17.28], [9.816, 7.62, 19.063], [1.82, 7.68, 24.254], [7.072, 7.681, 24.245], [6.388, 2.167, 14.575], [8.308, 0.695, 22.664], [5.917, 2.433, 24.682], [0.519, 2.502, 18.947], [8.323, 7.507, 20.556], [3.058, 4.173, 22.673], [4.606, 4.166, 19.168], [1.812, 0.683, 24.261], [4.315, 2.214, 20.974], [4.163, 9.462, 20.966], [2.066, 10.42, 15.178], [9.554, 5.93, 21.049], [3.85, 6.966, 16.559], [0.664, 2.431, 24.683], [5.587, 4.178, 22.869], [5.459, 2.214, 19.245], [2.901, 4.347, 20.317], [4.482, 5.931, 23.151], [0.339, 4.178, 22.871], [5.927, 5.936, 24.674], [3.788, 9.008, 16.917], [6.56, 0.391, 19.497], [3.071, 7.683, 22.669], [5.586, 0.685, 22.869], [4.47, 2.432, 23.16], [9.51, 0.834, 19.023], [2.948, 0.657, 20.584], [1.744, 6.128, 20.185], [5.928, 9.429, 24.675], [9.847, 4.184, 19.09], [5.597, 7.682, 22.857], [4.228, 5.962, 21.03], [7.065, 0.684, 24.252], [9.463, 5.512, 16.934], [4.482, 9.432, 23.153], [5.65, 6.051, 19.371], [3.108, 2.434, 24.642], [2.997, 7.711, 20.591], [8.309, 4.172, 22.665], [8.385, 4.287, 20.506], [0.675, 5.934, 24.678], [1.575, 9.13, 20.547], [3.116, 9.434, 24.625], [1.229, 2.227, 17.11], [0.338, 0.685, 22.87], [3.057, 0.694, 22.674], [0.095, 9.574, 19.246], [0.85, 9.385, 17.438], [1.814, 4.178, 24.26], [8.359, 2.433, 24.633], [4.042, 0.712, 18.781], [0.349, 7.682, 22.86], [7.07, 2.728, 20.305], [8.322, 7.683, 22.66], [8.198, 0.921, 20.527], [0.437, 5.892, 18.538], [1.717, 6.605, 17.045], [0.674, 9.428, 24.676], [9.492, 2.487, 21.049], [4.067, 7.41, 18.886], [8.631, 1.776, 16.383], [10.492, 9.689, 12.449], [7.785, 7.384, 16.138], [5.973, 2.102, 17.239], [3.731, 5.014, 15.853], [1.497, 0.632, 19.184], [7.645, 5.722, 16.774], [1.806, 4.278, 18.488], [9.113, 9.467, 20.896], [7.912, 0.214, 13.934], [7.246, 8.681, 14.574], [1.809, 4.079, 15.956], [1.193, 8.396, 15.644], [2.442, 0.366, 17.233], [3.714, 8.98, 12.627], [8.456, 7.884, 12.591], [6.735, 7.922, 19.396], [6.955, 4.676, 15.552], [7.022, 5.848, 20.875], [7.04, 1.293, 15.979], [5.322, 7.716, 14.486], [4.951, 3.711, 14.629], [5.428, 9.35, 18.374]]}, "structure_after_r2SCAN": {"cell_angstrom": [10.5, 10.5, 30.0], "elements": "O Si O O O O Si O O O Si O O O Si O O Si O Si O Si O O O Si O Si Si O Si Si O O O O Si O O O O O Si O O O O O Si Si Si Si O O O O O O O O Si O O Si Si Si O O Si O Si O Hf O O O Hf Hf Hf O O O Hf Hf O O O Hf Hf O O Hf O O O O Hf O O Hf Hf Hf O O O O O O Hf O Hf O O O O O Hf O Hf Hf O Hf O Hf O O O O O O Hf O Hf O O O O O Hf Hf O O O O O O O O O O W O O O Lu Lu Lu Lu O O O O O W O Lu Lu", "tags": "10101111011001011011101010001011110111000010000100101010010000010110110022222221112212211212111112211222112221112121212121212121221122121211121111111111111111111111111", "positions_angstrom": [[4.246, 0.928, 13.646], [9.276, 6.598, 9.034], [1.818, 10.286, 10.832], [2.996, 5.014, 5.317], [6.841, 2.073, 11.624], [0.449, 7.063, 12.457], [0.185, 5.415, 12.769], [6.742, 10.211, 16.177], [1.563, 6.036, 7.048], [8.678, 6.253, 10.47], [0.854, 0.58, 11.825], [9.256, 2.443, 7.601], [2.486, 1.594, 9.041], [7.479, 5.238, 18.341], [8.118, 1.306, 7.49], [8.473, 0.477, 11.177], [2.895, 7.563, 14.514], [5.619, 5.34, 8.588], [4.204, 0.85, 11.07], [3.032, 0.443, 10.036], [4.91, 4.247, 12.663], [3.418, 9.474, 7.571], [4.113, 6.656, 12.225], [8.483, 7.932, 8.516], [9.887, 8.478, 14.495], [4.455, 5.193, 6.02], [5.246, 6.572, 5.658], [1.819, 4.564, 6.384], [4.608, 10.504, 12.379], [4.248, 5.209, 7.678], [2.726, 1.265, 14.13], [-0.008, 3.288, 10.407], [0.939, 4.909, 14.066], [8.851, 3.122, 10.231], [0.328, 7.123, 8.98], [6.626, 6.201, 12.161], [8.176, 6.417, 11.983], [0.432, 4.474, 11.427], [0.644, 3.569, 8.889], [4.739, 2.2, 7.734], [10.146, 8.079, 6.606], [4.772, 8.794, 6.995], [10.043, 8.358, 12.9], [6.522, 4.073, 8.069], [7.016, 1.912, 6.456], [3.622, 9.763, 9.174], [6.17, 6.789, 8.116], [6.189, 10.117, 12.454], [5.922, 2.996, 6.978], [5.887, 7.631, 6.742], [7.886, 1.812, 10.36], [8.675, 8.676, 7.09], [1.686, 1.442, 12.92], [8.685, 10.321, 7.139], [0.292, 1.805, 10.949], [0.257, 4.085, 6.281], [2.465, 3.141, 6.906], [9.039, 5.439, 12.933], [2.119, 8.528, 7.424], [7.323, 1.287, 8.905], [10.026, 3.853, 7.735], [3.101, 0.407, 6.838], [5.366, 3.873, 5.718], [5.189, 5.523, 11.772], [0.922, 7.451, 7.487], [7.418, 0.728, 12.428], [3.065, 2.601, 15.008], [9.201, 5.213, 8.135], [4.063, 7.769, 13.396], [5.266, 5.284, 10.156], [3.167, 1.871, 7.586], [7.318, 8.254, 6.252], [9.831, 2.651, 22.888], [8.476, 9.655, 24.348], [3.225, 6.151, 24.358], [8.476, 6.15, 24.349], [9.844, 6.15, 22.881], [7.174, 4.398, 23.987], [9.843, 9.652, 22.879], [1.962, 2.841, 20.32], [5.81, 6.584, 17.069], [9.879, 7.831, 18.807], [1.929, 7.9, 23.988], [7.181, 7.901, 23.979], [6.555, 2.358, 14.294], [8.417, 0.915, 22.398], [6.026, 2.653, 24.416], [0.578, 2.69, 18.791], [8.406, 7.727, 20.298], [3.167, 4.393, 22.407], [4.712, 4.38, 18.899], [1.921, 0.903, 23.995], [4.446, 2.452, 20.705], [4.261, 9.678, 20.689], [2.106, 10.543, 14.981], [9.661, 6.149, 20.772], [3.955, 7.16, 16.379], [0.773, 2.651, 24.417], [5.696, 4.398, 22.603], [5.577, 2.451, 18.936], [3.02, 4.544, 20.064], [4.591, 6.151, 22.885], [0.448, 4.398, 22.605], [6.036, 6.156, 24.408], [3.874, 9.225, 16.713], [6.662, 0.632, 19.201], [3.18, 7.903, 22.403], [5.695, 0.905, 22.603], [4.579, 2.652, 22.894], [9.59, 1.04, 18.778], [3.09, 0.904, 20.327], [1.849, 6.313, 19.986], [6.037, 9.649, 24.409], [9.93, 4.383, 18.859], [5.706, 7.902, 22.591], [4.34, 6.172, 20.779], [7.174, 0.904, 23.986], [9.572, 5.672, 16.708], [4.591, 9.653, 22.887], [5.748, 6.264, 19.138], [3.217, 2.654, 24.376], [3.084, 7.913, 20.335], [8.418, 4.392, 22.399], [8.468, 4.503, 20.254], [0.784, 6.154, 24.412], [1.631, 9.256, 20.285], [3.225, 9.654, 24.359], [1.223, 2.404, 16.949], [0.447, 0.905, 22.604], [3.166, 0.915, 22.408], [0.172, 9.774, 19.01], [0.915, 9.61, 17.217], [1.923, 4.398, 23.994], [8.468, 2.653, 24.367], [4.142, 0.978, 18.512], [0.458, 7.902, 22.594], [7.173, 2.942, 20.035], [8.431, 7.903, 22.394], [8.281, 1.138, 20.264], [0.514, 6.099, 18.373], [1.773, 6.817, 16.895], [0.783, 9.648, 24.41], [9.603, 2.692, 20.783], [4.147, 7.587, 18.632], [8.756, 2.014, 16.162], [10.504, 9.828, 12.413], [7.872, 7.592, 16.029], [6.063, 2.367, 16.911], [3.796, 5.18, 15.769], [1.583, 0.824, 19.009], [7.762, 5.897, 16.572], [1.889, 4.468, 18.285], [9.19, 9.685, 20.646], [8.029, 0.405, 13.905], [7.294, 8.848, 14.469], [1.857, 4.266, 15.87], [1.227, 8.534, 15.476], [2.498, 0.59, 17.012], [3.802, 9.132, 12.552], [8.462, 7.994, 12.473], [6.808, 8.141, 19.168], [7.054, 4.868, 15.343], [7.123, 6.069, 20.645], [7.194, 1.488, 15.712], [5.359, 7.826, 14.404], [5.036, 3.825, 14.645], [5.523, 9.577, 18.12]]}, "run_times": ["melt and quench of 2 cells with the learned potential PET-MAD, 64 runs (167 atoms): 3,317 to 6,830 s each on 4 vCPUs (AMD EPYC).", "r²SCAN relaxation, 128 runs (167 atoms): 148 to 882 s each on 16 vCPUs (AMD EPYC, Intel Xeon).", "HSE06 single point, 4 runs (167 atoms): 535 to 853 s each on 16 vCPUs (AMD EPYC, Intel Xeon)."]}